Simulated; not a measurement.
{"material": "amorphous As₄₆Si₂₁Se₃₃", "family": "infrared chalcogenide glasses", "design": {"base": "As", "second": "Si", "second_percent": 21, "third": "Se", "third_percent": 33, "fourth": null, "fourth_percent": 0}, "nominal_atomic_percent": {"As": 46.0, "Se": 33.0, "Si": 21.0}, "method": "One cell of this glass, which learned potentials quenched from the melt and DFT then relaxed. One cell's values scatter about the glass's. The melts were cooled under a load, which was chosen to bring six trial glasses near their measured densities. So fast a quench leaves more disorder than a real glass has, and the composition may really crystallise or unmix. VASP then calculated the cells in r²SCAN+rVV10 at one k-point, without spin. A learned potential proposes how the ions follow a strain or a field, and directions in which it slides are pinned. That can leave one cell's modulus a fifth too high. The moduli are Voigt's averages, an upper bound. Neighbours are counted within 0.4 Å of the sum of their covalent radii but not across four-membered rings, and their means are over the atoms. The mean bond length averages each kind of bond's median. The formation energy is from the elements' crystals and molecules, with no correction. The electrons' responses are plain r²SCAN's. The spectrum is of independent electrons on a finer mesh, with the empty bands raised by HSE06's shift. Tauc's line is fitted where α is 100,000 to 400,000 per cm. The index is at 1550 nm, from that spectrum alone. The index leaves out the defects' absorption, below the Tauc gap or under 0.25 eV in r²SCAN. A nearly gapless cell's index can be a fifth from the others'.", "check_against_measurements": {"summary": "Against measurements on chalcogenide films and glasses, this method's mean error, and its root-mean-square error in a change, were: density 3% low and 4% (32 cases, and 1 with no value); Young's modulus 14% low and 20% (32 cases); index 7% high and 11% (18 cases); dielectric constant κ 4% high and 24% (8 cases, and 2 with no value); Tauc gap 22% low and 29% (27 cases). Over amorphous materials of all sorts, they were 1% high and 2% for 50 bond lengths, and 1% high and 13% for 53 coordination numbers. Between like materials the Tauc gap did no better than predicting no change. There were too few cases to judge dielectric constant κ. No formation energy or thermal conductivity was compared.", "properties": {"density": {"bar": "met", "least_change_taken_as_resolved": "10%"}, "Young's modulus": {"bar": "missed, with an error in a change of 20%, against a bar of 13% and 44% for predicting no change", "least_change_taken_as_resolved": "22%"}, "refractive index": {"bar": "missed, with an error in a change of 11%, against a bar of 3.5% and 22% for predicting no change", "least_change_taken_as_resolved": "13%"}, "mean bond length": {"bar": "missed, with an error in a change of 2.7% among films, against a bar of 2% and 22% for predicting no change", "least_change_taken_as_resolved": "4%"}, "mean coordination number": {"bar": "missed, with an error in a change of 13% (15% among films), against a bar of 10% and 69% for predicting no change", "least_change_taken_as_resolved": "17%"}}, "failed": {"Tauc gap, between like materials": "an error in a change of 29%, against a bar of 9% and 24% for predicting no change"}}, "atoms_in_the_cell": {"As": 46, "Se": 33, "Si": 21}, "density_g_per_cm3": 3.991, "youngs_modulus_gpa": 18.729, "mean_coordination": 2.88, "mean_bond_length_angstrom": 2.394, "formation_energy_ev_per_atom": -0.118, "refractive_index": 2.8, "tauc_gap_ev": 1.64, "bulk_modulus_gpa": 14.783, "shear_modulus_gpa": 7.266, "hse06_gap_between_levels_at_gamma_ev": 1.402, "failures": ["It gave no response to a field. The electrons didn't reach self-consistency."], "structure_from_the_learned_potential": {"cubic_cell_side_angstrom": 13.975, "positions_angstrom": {"As": [[9.028, 2.778, 11.828], [10.418, 1.454, 10.345], [10.326, 5.945, 3.141], [0.815, 2.806, 7.296], [6.602, 11.644, 11.371], [9.685, 9.395, 9.022], [7.45, 5.395, 1.52], [11.1, 5.88, 0.813], [0.288, 12.763, 7.775], [8.229, 7.293, 2.88], [8.958, 3.909, 2.923], [5.697, 1.721, 12.919], [3.234, 6.767, 13.974], [2.679, 10.374, 6.384], [9.752, 11.708, 2.681], [13.144, 12.615, 4.205], [5.59, 4.187, 12.686], [11.079, 2.487, 1.135], [6.686, 13.033, 1.07], [11.84, 1.475, 4.86], [11.963, 12.705, 2.023], [4.938, 10.553, 9.927], [8.896, 13.906, 3.463], [9.479, 1.997, 8.075], [1.582, 3.707, 11.956], [10.085, 13.956, 5.671], [3.333, 9.84, 11.666], [7.246, 1.262, 11.121], [5.153, 10.903, 6.462], [13.199, 0.411, 9.29], [12.177, 11.427, 7.582], [7.329, 1.449, 0.822], [9.511, 5.498, 6.468], [3.393, 7.975, 6.739], [2.65, 2.632, 13.887], [7.92, 4.077, 5.161], [5.096, 12.42, 13.238], [3.824, 4.541, 5.604], [4.856, 5.858, 3.755], [4.145, 4.49, 0.644], [10.338, 11.77, 9.267], [12.15, 3.21, 10.148], [6.239, 9.337, 4.863], [12.423, 2.307, 7.845], [1.467, 9.57, 10.062], [11.17, 11.768, 5.371]], "Se": [[13.587, 6.777, 12.016], [7.014, 7.666, 6.448], [3.772, 12.616, 9.341], [0.854, 2.355, 3.496], [7.138, 1.447, 7.659], [13.128, 7.639, 8.163], [1.146, 5.05, 8.123], [11.738, 8.216, 1.195], [0.398, 6.538, 4.654], [3.728, 6.301, 10.056], [2.648, 12.523, 2.924], [5.894, 12.645, 4.896], [0.83, 12.776, 11.695], [7.116, 4.881, 9.247], [6.482, 7.728, 11.926], [10.076, 13.211, 13.031], [0.43, 5.29, 1.382], [10.815, 5.187, 9.867], [1.427, 1.408, 9.205], [8.603, 11.127, 7.765], [11.147, 8.397, 5.392], [2.984, 8.814, 2.875], [8.821, 9.823, 13.744], [4.154, 2.738, 9.41], [13.21, 1.76, 0.167], [12.04, 10.03, 11.866], [4.584, 1.676, 3.014], [13.889, 10.244, 3.917], [3.01, 0.834, 5.976], [5.144, 10.255, 0.434], [11.732, 4.681, 6.035], [0.868, 9.762, 13.945], [8.961, 5.745, 13.692]], "Si": [[4.047, 13.766, 4.237], [0.286, 10.579, 11.879], [2.973, 2.559, 4.429], [9.455, 1.364, 13.672], [8.787, 12.004, 0.528], [7.036, 6.217, 4.665], [1.611, 11.922, 9.672], [13.005, 8.551, 13.348], [2.017, 6.043, 6.202], [6.435, 2.694, 9.419], [4.296, 8.004, 4.552], [1.244, 5.705, 13.236], [11.012, 0.777, 2.807], [0.781, 3.046, 1.292], [4.161, 7.579, 11.897], [3.77, 4.251, 11.109], [2.14, 10.561, 4.069], [12.62, 6.777, 6.09], [11.548, 9.117, 7.517], [6.732, 9.802, 12.845], [9.205, 4.328, 8.504]]}}, "structure_relaxed_by_dft": {"cubic_cell_side_angstrom": 14.033, "positions_angstrom": {"As": [[9.046, 2.786, 11.78], [10.383, 1.407, 10.259], [10.347, 5.993, 3.184], [0.898, 2.787, 7.415], [6.596, 11.746, 11.516], [9.774, 9.448, 9.012], [7.485, 5.269, 1.544], [11.136, 5.875, 0.83], [0.373, 12.742, 7.743], [8.212, 7.255, 2.829], [9.043, 3.89, 3.005], [5.735, 1.75, 12.985], [3.241, 6.806, 0.009], [2.664, 10.321, 6.41], [9.78, 11.871, 2.712], [13.275, 12.962, 4.193], [5.606, 4.219, 12.728], [11.091, 2.544, 1.113], [6.722, 13.179, 1.141], [12.006, 1.369, 4.818], [12.033, 12.779, 2.001], [4.979, 10.581, 10.04], [8.936, 0.036, 3.539], [9.488, 2.112, 8.024], [1.58, 3.808, 11.957], [10.198, 13.995, 5.724], [3.354, 9.904, 11.789], [7.234, 1.273, 11.136], [5.153, 10.801, 6.518], [13.318, 0.326, 9.272], [12.279, 11.464, 7.529], [7.362, 1.543, 0.824], [9.543, 5.587, 6.521], [3.426, 7.934, 6.756], [2.607, 2.657, 13.855], [7.958, 4.104, 5.244], [5.098, 12.54, 13.387], [3.824, 4.485, 5.59], [4.848, 5.808, 3.743], [4.118, 4.503, 0.612], [10.312, 11.865, 9.1], [12.197, 3.093, 10.144], [6.189, 9.348, 4.777], [12.531, 2.229, 7.808], [1.497, 9.572, 10.159], [11.394, 11.858, 5.272]], "Se": [[13.644, 6.863, 12.093], [7.034, 7.722, 6.397], [3.796, 12.627, 9.367], [0.876, 2.301, 3.379], [7.16, 1.52, 7.69], [13.252, 7.643, 8.208], [1.193, 5.058, 8.209], [11.721, 8.247, 1.185], [0.405, 6.456, 4.707], [3.815, 6.404, 10.142], [2.818, 12.429, 2.968], [5.849, 12.801, 5.316], [0.821, 12.808, 11.686], [7.155, 4.951, 9.318], [6.521, 7.803, 12.174], [10.043, 13.337, 13.049], [0.422, 5.319, 1.367], [10.94, 5.145, 9.909], [1.439, 1.432, 9.383], [8.727, 11.038, 7.523], [11.25, 8.4, 5.45], [2.888, 8.738, 2.903], [8.855, 9.948, 13.874], [4.17, 2.843, 9.404], [13.226, 1.786, 0.128], [12.067, 10.064, 11.865], [4.663, 1.599, 3.142], [13.914, 10.332, 3.961], [2.81, 0.844, 5.956], [5.181, 10.386, 0.56], [11.743, 4.697, 6.075], [0.78, 9.887, 14.031], [8.998, 5.664, 13.762]], "Si": [[4.029, 13.759, 4.359], [0.264, 10.619, 11.916], [2.95, 2.541, 4.392], [9.479, 1.442, 13.694], [8.816, 12.15, 0.564], [7.031, 6.209, 4.66], [1.644, 11.908, 9.686], [13.007, 8.629, 13.424], [2.035, 5.998, 6.244], [6.452, 2.759, 9.457], [4.26, 7.96, 4.531], [1.246, 5.775, 13.286], [11.048, 0.809, 2.756], [0.753, 3.075, 1.218], [4.205, 7.654, 12.006], [3.796, 4.321, 11.139], [2.083, 10.518, 4.097], [12.703, 6.763, 6.151], [11.688, 9.144, 7.556], [6.756, 9.915, 13.012], [9.248, 4.414, 8.567]]}}, "run_times": ["melt and quench on a learned NEP in LAMMPS, and an anneal on PET-MAD-S 1.6, 6 runs (100 atoms): 1,074 to 1,127 s each on 4 vCPUs (AMD EPYC).", "r²SCAN+rVV10 relaxation in VASP, 6 runs (100 atoms): 412 to 1,385 s each on 16 vCPUs (AMD EPYC, Intel Xeon).", "r²SCAN response to a field in VASP, 3 runs (100 atoms): 1,486 to 1,634 s each on 16 vCPUs (AMD EPYC).", "r²SCAN+rVV10 force constants in VASP, 3 runs (100 atoms): 482 to 1,455 s each on 16 vCPUs (AMD EPYC, Intel Xeon).", "r²SCAN+rVV10 elastic constants in VASP, 6 runs (100 atoms): 608 to 1,272 s each on 16 vCPUs (AMD EPYC, Intel Xeon).", "HSE06 levels in VASP, 4 runs (100 atoms): 117 to 219 s each on 16 vCPUs (AMD EPYC, Intel Xeon).", "r²SCAN optical spectrum in VASP, 4 runs (100 atoms): 376 to 679 s each on 16 vCPUs (AMD EPYC, Intel Xeon).", "r²SCAN response to a field in VASP, with no result: 5,799 s on 16 vCPUs (AMD EPYC)."]}